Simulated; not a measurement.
{"formula": "Mg7Si4O14(OH)2", "space_group": "C2", "property": "the elastic constants, and the bulk, shear and Young's moduli, in HSE06", "method": {"name": "small strains in HSE06, starting from the crystal as relaxed in HSE06", "program": "dft", "run_in": "HSE06", "as_run": ["The DFT code strained the relaxed crystal in HSE06. Its stresses are corrected for a coarse k-mesh by runs of r²SCAN."], "by_quantity": ["elastic constant C₁₁, elastic constant C₁₂, elastic constant C₁₃, elastic constant C₃₃, elastic constant C₄₄, elastic constant C₆₆: HSE06; in the model cell's axes, which needn't be the real crystal's"], "in_general": "The crystal is relaxed in HSE06, with D3 dispersion if its ground state is in HSE06+D3 or has layers, chains or molecules, and strained slightly along each independent direction, in its magnetic order. Each cell's atoms are relaxed on a coarse k-mesh, and r²SCAN's change of stress on a fine one corrects for that, except in magnetic, correlated or nearly gapless insulators. The moduli are Hill's means at 0 K. The DFT code relaxes the crystal and each strained cell's atoms, and gives the stresses. Our own scripts combine them and fit the constants.", "caveats": ["Real hydrous wadsleyite has its Mg vacancies mostly on one site, at random, with H on the O beside them. This is an ordered model of it."]}, "notes": ["The DFT code strained the relaxed crystal in HSE06. Its stresses are corrected for a coarse k-mesh by runs of r²SCAN."], "structure": {"cell": {"a": 10.208, "b": 11.603, "c": 5.668, "beta": 126.4}, "sites": [["Mg", "2a", 0, 0, 0], ["Mg", "2a", 0, 0.2697, 0], ["Mg", "2b", 0, -0.0084, 0.5], ["Mg", "4c", 0.2208, 0.6347, 0.9798], ["Mg", "4c", 0.2268, 0.3788, -0.0528], ["H", "4c", 0.0664, 0.1683, 0.4101], ["Si", "4c", 0.1375, 0.5059, 0.382], ["Si", "4c", 0.1345, 0.7614, 0.3892], ["O", "4c", 0.011, 0.4013, 0.2513], ["O", "4c", 0.0052, 0.869, 0.2541], ["O", "4c", 0.0188, 0.1286, 0.7688], ["O", "4c", 0.0355, 0.6333, 0.2883], ["O", "4c", 0.2489, 0.5077, 0.2597], ["O", "4c", 0.2511, 0.5091, 0.7429], ["O", "4c", 0.2411, 0.7547, 0.2641], ["O", "4c", 0.2478, 0.7603, 0.7496]], "relaxed_in": "HSE06", "starting_structure": "a guess, made by putting two H in place of one Mg in eight in wadsleyite from the Crystallography Open Database"}, "values": {"bulk_modulus_in_HSE06_in_GPa": 143, "shear_modulus_in_HSE06_in_GPa": 93, "Young's_modulus_in_HSE06_in_GPa": 229}, "notes_on_the_results": {"notes": ["Elastic constants in GPa (atoms relaxed under strains of about 1%, x along a and y in the plane of a and b): C₁₁ = 259, C₁₂ = 65.5, C₁₃ = 87.0, C₂₂ = 297, C₂₃ = 72.1, C₃₃ = 285, C₄₄ = 89.5, C₅₅ = 90.9, C₆₆ = 85.0, C₁₅ = −26.0, C₂₅ = 13.4, C₃₅ = −13.7, C₄₆ = 3.5.", "A polycrystal, by Hill's mean: bulk modulus 143 GPa, shear modulus 92.9 GPa, Young's modulus 229 GPa, Poisson's ratio 0.23.", "Held at HSE06's lattice and not its own, and with its atoms relaxed, r²SCAN gives a bulk modulus of 145 GPa and a shear modulus of 95.6 GPa."]}, "run_times": {"this_calculation": ["r²SCAN relaxation in a fixed cell for the elastic constants, 9 runs (29 atoms, 72 k-points): from 25 s (5 steps) to 77 s (4 steps) on 16 vCPUs, summing to 5.6 min.", "HSE06 relaxation in a fixed cell for the elastic constants, 8 runs (29 atoms, 12 k-points): from 14 s (3 steps) to 27 s (4 steps) on 16 vCPUs, summing to 2.4 min.", "r²SCAN single point for the elastic constants, 8 runs (29 atoms, 12 k-points): 10 to 14 s each on 4 vCPUs (Intel Xeon), summing to 95 s.", "r²SCAN single point for the elastic constants, 8 runs (29 atoms, 72 k-points): 7 to 24 s each on 16 vCPUs, summing to 1.7 min.", "Together these used 2.7 vCPU-hours."]}}